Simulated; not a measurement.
{"formula": "Li2LaSbSe4", "space_group": "Imma", "property": "Bader charges", "method": {"name": "r²SCAN+rVV10, with Bader's analysis of the density", "program": "our DFT code", "known_error": "In our tests on over 100 crystals, our DFT code's and VASP's mean charges of an element differed by 0.01 e in the median, and by about 0.3 e at most, in perchlorates, where our DFT code's match a calculation with all the electrons."}, "notes": ["Sites are numbered by element in the order of the structure's list, and are given only where an element's atoms differ by 0.05 e or more.", "A Bader charge is not an oxidation state: in a salt it's usually smaller, and in an alloy it also counts how the atoms share the space.", "Our own script averages the atoms' charges, and gives any maximum of the density on a bond between two like atoms of a non-metal or metalloid to those atoms.", "The values leave out spin–orbit coupling.", "The remaining notes are on the crystal's structure and ground state.", "The gap in r²SCAN+rVV10 is typically 20 to 30% too narrow, by our tests."], "structure": {"cell": {"a": 8.085, "b": 8.353, "c": 11.573}, "sites": [["Li", "4a", 0, 0, 0], ["Li", "4c", 0.25, 0.25, 0.25], ["La", "4b", 0, 0, 0.5], ["Sb", "4d", 0.25, 0.25, 0.75], ["Se", "8h", 0, 0.0016, 0.7581], ["Se", "8i", 0.2377, 0.25, 0.9994]], "relaxed_in": "r²SCAN+rVV10", "starting_structure": "a calculated one from the Alexandria database"}, "values": {"mean_charges_e": {"Li": 0.91, "La": 1.82, "Sb": 1.04, "Se": -1.17}, "charges_of_unlike_sites_e": {"Se1": -1.11, "Se2": -1.23}, "mean_basin_volumes_Å3": {"Li": 4.2, "La": 21.4, "Sb": 22.0, "Se": 35.9}}, "ground_state": {"method": "r²SCAN+rVV10", "program": "our DFT code", "energy_above_hull_meV_per_atom": 40, "magnetic_order": "none"}, "run_times": {"this_property": ["Our DFT code, r²SCAN+rVV10 single point with Bader charges (16 atoms, 5×5×5 k-mesh): 25 s on 16 vCPUs (Intel Xeon)."]}}